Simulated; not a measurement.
{"formula": "As4O6", "space_group": "Fd-3m", "property": "orbital make-up of the electronic states", "method": {"name": "r²SCAN+rVV10, with Löwdin's projections of the states", "program": "our DFT code", "known_error": "In our tests on 61 crystals, our DFT code and VASP agreed within 0.05 eV on a centre and 1 point on a share nine times in ten, but another choice of orbitals often changes a share by 10 to 60% of itself, and typically moves a centre by 0.1 eV, or by 0.3 for an early metal's d and 0.7 for a metal's p."}, "notes": ["Our DFT code projects the states on free atoms' orbitals, made orthogonal by Löwdin's method, and our own script averages over energy, so counts and shares are approximate.", "A shell's centre is the mean energy of the middle 80% of its filled states, over all its element's atoms, and its marks are the means around their 10% and 90% points. Its count includes its share of the bonds, so a formally empty shell has one too.", "What a shell has below the lowest energy that is counted, as in the 2s bands of N, O and F, is left out, so its count can be short.", "Energies are from the valence-band top, and states are counted down to −12 eV, or −17 for As 4s. A shell may have gaps between its marks, so its centre is a mean and needn't be a level. Weight in a distant band can pull a mark far out, and the centre too.", "The shares of the highest filled and the lowest empty state are means over any states that are degenerate with them. Those within 0.3 eV can differ, since a flatter band nearby can outweigh that state.", "The rest of the states lies in shells that aren't named, such as most elements' outer s, or in no orbital, as between the atoms.", "The remaining notes are on the crystal's structure and ground state.", "A real form can lie above another if it is made at high pressure or temperature. DFT can also misrank two forms, as r²SCAN puts rutile above anatase, and hcp Co above bcc.", "In a crystal of molecules, the gap in r²SCAN+rVV10 was typically 35 to 45% narrower than by G₀W₀ in our tests."], "caution": "The crystal's structure or ground state is in some doubt; see the notes after the results.", "structure": {"origin_choice": 2, "cell": {"a": 10.925}, "sites": [["As", "32e", 0.2299, 0.2299, 0.2299], ["O", "48f", 0.3018, 0.125, 0.125]], "relaxed_in": "r²SCAN+rVV10", "starting_structure": "a measured one from the Crystallography Open Database"}, "values": {"filled_shells": {"As 4s": {"electrons_per_atom": 1.4, "centre_eV": -6.49, "lower_mark_eV": -10.2, "upper_mark_eV": -0.2}, "As 4p": {"electrons_per_atom": 1.7, "centre_eV": -3.1, "lower_mark_eV": -6.4, "upper_mark_eV": -0.2}, "O 2p": {"electrons_per_atom": 5.0, "centre_eV": -2.78, "lower_mark_eV": -7.5, "upper_mark_eV": -0.5}}, "shares_within_0.3_eV_of_the_valence_band_top_percent": {"O 2p": 50, "As 4p": 28, "As 4s": 19, "the rest": 3}, "shares_within_0.3_eV_of_the_conduction_band_bottom_percent": {"As 4p": 74, "O 2p": 3, "As 4s": 1, "the rest": 21}, "shares_of_the_highest_filled_state_percent": {"O 2p": 50, "As 4p": 27, "As 4s": 20, "the rest": 3}, "shares_of_the_lowest_empty_state_percent": {"As 4p": 73, "O 2p": 4, "As 4s": 1, "the rest": 22}}, "ground_state": {"method": "r²SCAN+rVV10", "program": "our DFT code", "energy_above_hull_meV_per_atom": 8, "magnetic_order": "none"}, "notes_on_the_results": {"notes": ["The remaining notes are on the crystal's structure and ground state.", "The crystal lies 8 meV per atom above another structure of this formula, a measured one (COD 9009693) in space group P2_1/c, whose strongest bonds, judged by their lengths, form layers."]}, "run_times": {"this_property": ["Our DFT code, r²SCAN+rVV10 single point with density of states (20 atoms, 4×4×4 k-mesh, 9×9×9 k-mesh for the density of states): 16 s on 16 vCPUs (AMD EPYC)."]}}